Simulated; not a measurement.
{"formula": "AuBi", "space_group": "Cmcm", "property": "Mössbauer parameters", "of": {"nucleus": "197Au"}, "method": {"name": "r²SCAN", "program": "dft", "known_error": "Those of linear gold(I) were 11 to 38% too small, and those of square-planar gold(III) up to 1.9 mm/s off, most of all where the measured one is near zero."}, "notes": ["Spin–orbit coupling is left out, which can move the gradients at and beside Au and Bi. In our tests it moved some heavy elements' by next to nothing, and Bi's in Bi₂Se₃ by over half."], "values": {"sites": {"Au": {"isomer_shift_mm_per_s": null, "quadrupole_splitting_mm_per_s": 0.64, "Vzz_1e21_V_per_m2": 5.95, "asymmetry": 0.33, "Vzz_axis": "along a"}}}, "structure": {"cell": {"a": 4.195, "b": 10.963, "c": 4.23}, "sites": [["Au", "4c", 0, 0.0915, 0.25], ["Bi", "4c", 0, 0.3577, 0.25]], "relaxed_in": "r²SCAN", "starting_structure": "a calculated one from the Alexandria database"}, "ground_state": {"method": "r²SCAN", "program": "dft", "energy_above_hull_meV_per_atom": 12, "magnetic_order": "none"}, "notes_on_the_results": {"notes": ["The parameters are for atoms at rest. Velocities are for the γ ray of 77.3 keV. The splitting has the sign of eQVzz, for the ground level's tabulated quadrupole moment Q of +547 mb (Stone, IAEA, INDC(NDS)-0833, 2021).", "At Au the isomer shift comes out as +2.42 mm/s.", "By Löwdin's projections in the DFT code, Au's d orbitals hold 9.68 electrons, and dxy + dx²−y² − (dxz + dyz)/2 − dz² is −0.01, with z along the axis of Vzz. These counts move charge from anions to cations, so they compare only between sites with like neighbours, and to about 0.03 electron. A positive imbalance makes Vzz more positive, but uneven p orbitals, which aren't counted, often outweigh it.", "The isomer shift is against a source in Pt, from the density at the nucleus by a straight line that is fitted to the measured shifts of 12 sites. It misses those by nearly a fifth of their range, so the shift isn't given as a value.", "The remaining notes are on the crystal's structure and ground state.", "The crystal lies 12 meV per atom above another structure of this formula, one from Alexandria in space group P6_3/mmc."]}, "run_times": {"this_property": ["r²SCAN single point with electric field gradients (4 atoms, 10,880 k-points): 60 s on 16 vCPUs (Intel Xeon).", "r²SCAN single point with electric field gradients on a coarser k-mesh as a check (4 atoms, 4,200 k-points): 48 s on 4 vCPUs (Intel Xeon).", "r²SCAN single point (4 atoms, 2,160 k-points): 35 s on 4 vCPUs (AMD EPYC).", "Together these used 22 vCPU-minutes."]}}